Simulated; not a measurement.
{"formula": "La2MgZnTe5", "space_group": "Cmc2_1", "property": "band gap", "method": {"name": "HSE06, without phonons or spin–orbit coupling, but for the values that name the coupling", "program": "dft", "known_error": "In our tests on 150 semiconductors to which it gave 1 to 4 eV, HSE06 missed the measured gap by 0.3 eV on average, and was up to about 1 eV too narrow in ionic ones."}, "notes": ["HSE06's band edges were sought on its k-mesh, at points where the ground state's bands lie at or near their edges, and where its own levels pointed to a narrower gap. So a place that symmetry doesn't fix is usually taken from those bands, and is only rough.", "The change that spin–orbit coupling makes to the gap is from HSE06 made self-consistent with it.", "In our tests on 16 gaps under 4 eV, HSE06 with the coupling was 0.2 eV narrower than measured on average, and it can be 1 eV narrower in an ionic crystal.", "Coordinates of k are in the reciprocal axes of the conventional cell."], "values": {"band_gap_eV": 1.37, "gap_type": "indirect", "valence_top_at": "Γ", "conduction_bottom_at": "near k = (0, 1, 0.17)", "least_direct_gap_eV": 1.57, "least_direct_gap_at": "zone-boundary point k = (0, 1, 0)", "band_gap_with_spin_orbit_eV": 1.13, "least_direct_gap_with_spin_orbit_eV": 1.3}, "structure": {"cell": {"a": 4.366, "b": 19.011, "c": 12.95}, "sites": [["La", "4a", 0, 0.1132, 0], ["La", "4a", 0, 0.1307, 0.3839], ["Mg", "4a", 0, 0.2025, 0.6738], ["Zn", "4a", 0, 0.4367, 0.2318], ["Te", "4a", 0, 0.0468, 0.6246], ["Te", "4a", 0, 0.2861, 0.0231], ["Te", "4a", 0, 0.3103, 0.3335], ["Te", "4a", 0, 0.3544, 0.688], ["Te", "4a", 0, 0.4977, 0.9078]], "relaxed_in": "r²SCAN+rVV10", "starting_structure": "a calculated one from the Alexandria database"}, "ground_state": {"method": "r²SCAN+rVV10", "program": "dft", "energy_above_hull_meV_per_atom": 21, "band_gap_eV": 1.06, "band_gap_with_spin_orbit_eV": 0.86, "magnetic_order": "none"}, "run_times": {"this_property": ["HSE06 single point with band energies (18 atoms, 48 k-points, bands at 1 k-point): 50 s on 32 vCPUs (AMD EPYC).", "HSE06 single point with band energies (18 atoms, 10 k-points, bands at 3 k-points): 34 s on 16 vCPUs (AMD EPYC).", "HSE06+SOC single point with band energies (18 atoms, 10 k-points, bands at 3 k-points): 3.0 min on 32 vCPUs (AMD EPYC).", "Together these used 2.2 vCPU-hours."]}}